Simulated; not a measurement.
{"formula": "MgZnSeS", "space_group": "P3m1", "property": "point defect", "of": {"defect": "F on S's site"}, "method": {"name": "r²SCAN supercell at one k-point, searched from several starting structures in PBEsol, corrected for its size, and set against HSE06's band edges", "program": "VASP 6.6.1, with our DFT code for the band edges and the permittivity, and pydefect 0.10.1 for the correction"}, "notes": ["Charges from +1 to −1 were calculated, in a supercell of 48 atoms whose images lie 10.4 Å apart. There, at one mean-value k-point, away from Γ, VASP relaxed twelve defect structures with PBEsol, and then, with r²SCAN, the best at each charge that the defect held. A relaxation stops, often at its first step in the second functional, once it is predicted to gain under 4 meV more in the first or 8 meV in the second, and that gain is counted. One that runs out of steps may have up to 50 meV left. The size correction (after Kumagai and Oba) uses a static permittivity of 7.8 to 8.2 by axis.", "The remaining notes are on the crystal's structure and ground state.", "The gap in r²SCAN is typically 20 to 30% too narrow, by our tests."], "caution": "Some of these results are doubtful; see the notes after them.", "structure": {"cell": {"a": 3.995, "c": 6.586}, "sites": [["Mg", "1a", 0, 0, 0], ["Zn", "1b", "1/3", "2/3", 0.4793], ["Se", "1b", "1/3", "2/3", 0.8512], ["S", "1a", 0, 0, 0.3727]], "relaxed_in": "r²SCAN", "starting_structure": "a calculated one from the Open Quantum Materials Database"}, "values": {"host_band_gap_eV": 2.86, "stable_charges": [1, -1], "transition_levels": [{"charges": "+1/-1", "above_valence_band_eV": 2.51, "below_conduction_band_eV": 0.35}], "formation_energy_with_fermi_level_at_valence_band_top_eV": {"+1": -0.4, "-1": 4.62}, "formation_energy_with_fermi_level_in_mid_gap_eV": 1.03, "growth_for_these_energies": {"favours_the_defect": "most", "chemical_potentials_from_elements_at_0_K_eV": {"F": -5.13, "S": -2.11}, "in_equilibrium_with": ["the phases into which the crystal would decompose, in its place", "elemental Zn", "solid MgS from the Materials Project", "solid ZnSe from the Materials Project", "solid MgF₂ from the Materials Project", "solid MgSe from the Materials Project"]}}, "ground_state": {"method": "r²SCAN", "program": "our DFT code", "energy_above_hull_meV_per_atom": 86, "magnetic_order": "none"}, "notes_on_the_results": {"notes": ["Aligned by the mean electrostatic potential, HSE06's valence-band top lies 0.37 eV below r²SCAN's, and its conduction-band bottom 0.18 eV above r²SCAN's, whose gap is 2.32 eV with the supercell's settings. Unless it is said below, a deep level stays put while those edges move, so its depth changes by that edge's shift.", "The level (+1/−1) takes more than one electron at once (negative U), and there the charge 0 lies 0.16 eV higher with its electron self-trapped (and its self-interaction taken out).", "At a charge of +1, it has 1 Mg at 1.89 Å and 1 Zn at 2.04 Å, where S had 3 Zn at 2.41 Å and 1 Mg at 2.45 Å (of which 2 Zn are now 3.67 Å away), and lies 0.8 Å off the site, and 2 Zn atoms have moved 0.7 Å away from the defect's site. At a charge of −1, it has 1 Mg at 1.89 Å and 1 Zn at 1.99 Å, where S had 3 Zn at 2.41 Å and 1 Mg at 2.45 Å (of which 2 Zn are now 3.05 to 3.12 Å away), and lies 1.1 Å off the site, and one Zn atom has moved 1.2 Å off its site.", "These energies put the crystal 86 meV per atom above its competing phases of other formulas, so it is taken as level with them, which narrows the chemical potentials' range or fixes them.", "The following capture's numbers are only for information, and aren't settled, since one of its two states is never stable. At a charge of 0 the defect can capture a hole from the valence-band top, which frees 2.67 eV. The atoms then move, by 6.5 amu^½ Å in mass-weighted distance, and give 1.14 eV to phonons, so the emission peaks at 1.53 eV. Of that relaxation, 0.15 eV is the correction for the cell's size, mostly for the ions' polarisation beyond it. The motion and its forces are only those within the cell. By the forces that set off that motion, the phonons' mean energy is 23 meV, and so the Huang–Rhys factor is 49. That makes the band 0.38 eV wide at half its height in the cold, and 0.59 eV at 300 K. The two states' parabolas cross 0.51 eV up, which is the classical barrier to capture without light. Any error in HSE06's gap passes into these energies. This capture is at the level (+1/0), 2.67 eV above the valence-band top and 0.19 eV below the conduction-band bottom. That isn't among the levels above, since the state at a charge of 0 misses being stable by 0.16 eV where it comes nearest. In that state the electron traps itself. 44% of its orbital is on one Zn, with 20% in all on two S and 8% on one Se nearby. The Zn's 2 bonds to S, of 2.29 Å, lengthen by 0.20 Å, and its bond to Se, of 2.37 Å, lengthens by 0.17 Å. The Zn moves 0.76 Å relative to those neighbours.", "With the Fermi level at the valence-band top, the formation energy is 2.27 eV at a charge of 0. By these runs that charge is never stable.", "F₂ is taken as no richer than at 1000 K and 1 bar, and all else is at 0 K. With the Fermi level less than 0.40 eV above the valence-band top its energy is below zero, so it would form until it had pushed the Fermi level back. No growth is in equilibrium with so unstable a crystal. Its own atoms' chemical potentials are on average 0.09 eV higher than those that are used, and one element's may be many times that, which would shift the formation energies, but not the levels.", "Only the nearest neighbours are listed, so longer bonds may be left out. HSE06 often makes so wide a gap too narrow, by a few tenths of an eV or, in the widest, by over 2 eV, so levels may lie further from one edge or both than is given, and one just inside the true gap may be missed. The edges' error also passes into the formation energies of charged states, and of those with a shallow or localised carrier."], "on_the_method": {"known_error": "Twenty donors' levels were 0.15 eV from measured ones on average, but the seven deeper than 0.1 eV were 0.4 off and the worst 1.4; formation energies were 0.5 eV off for Schottky and Frenkel pairs, nearly all in halides, and a like calculation of neutral oxygen vacancies was 0.8 eV off."}}, "run_times": {"this_property": ["Our DFT code, r²SCAN single point (4 atoms, 144 k-points): 6 s on 4 vCPUs (AMD EPYC).", "Our DFT code, HSE06 single point (4 atoms, 144 k-points): 11 s on 16 vCPUs (AMD EPYC).", "Our DFT code, r²SCAN single point with band energies (4 atoms, 243 k-points, bands at 4 k-points): 6 s on 4 vCPUs (AMD EPYC).", "Our DFT code, r²SCAN DFPT Γ-point phonons, permittivity and Born charges with their ground state (4 atoms, 196 k-points, further k-points of its own for the field's response): 20 s on 4 vCPUs (AMD EPYC).", "pydefect, finite-size charge corrections, 13 runs: 2 to 4 s each on 4 vCPUs (AMD EPYC), summing to 38 s.", "Its runs, timed or not, include those on the perfect crystal, and any on an element, but not those behind its hull of competing phases."]}}